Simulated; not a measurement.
{"formula": "Na6O(AsO4)Br", "space_group": "F-43m", "property": "electric field gradients and quadrupole couplings", "method": {"name": "r²SCAN", "program": "dft", "known_error": "In our tests on 74 crystals, 83 quadrupole couplings of various elements lay typically 10% from the measured ones, and within 25% four times in five, though small ones can be far off."}, "notes": ["The gradients are for atoms at rest. Vzz is the tensor's principal value of largest size. A coupling is the size of eQVzz/h, for the isotope's tabulated quadrupole moment Q (Stone, IAEA, INDC(NDS)-0833, 2021). A site's number counts its element's sites in the structure's order.", "The remaining notes are on the crystal's structure and ground state.", "The gap in r²SCAN is typically 20 to 30% too narrow, by our tests."], "values": {"sites": {"Na": {"Vzz_1e21_V_per_m2": 2.5, "asymmetry": 0.29, "Vzz_axis": "along ⟨110⟩", "isotope": "23Na", "quadrupole_coupling_size_MHz": 6.29, "highest_NQR_line_MHz": 3.19}, "As": {"Vzz_1e21_V_per_m2": 0.0}, "O1": {"Vzz_1e21_V_per_m2": 0.0}, "O2": {"Vzz_1e21_V_per_m2": 12.6, "asymmetry": 0.0, "isotope": "17O", "quadrupole_coupling_size_MHz": 7.83, "highest_NQR_line_MHz": 2.35}, "Br": {"Vzz_1e21_V_per_m2": 0.0}}}, "structure": {"cell": {"a": 9.541}, "sites": [["Na", "24f", 0.2349, 0, 0], ["As", "4c", 0.25, 0.25, 0.25], ["O", "4a", 0, 0, 0], ["O", "16e", 0.3527, 0.3527, 0.3527], ["Br", "4d", 0.75, 0.75, 0.75]], "relaxed_in": "r²SCAN", "starting_structure": "a calculated one, made by putting other elements into a structure from the Materials Project or the Crystallography Open Database and relaxing it with the learned potential PET-OMat"}, "ground_state": {"method": "r²SCAN", "program": "dft", "energy_above_hull_meV_per_atom": 7, "magnetic_order": "none"}, "run_times": {"this_property": ["r²SCAN single point with electric field gradients (13 atoms, 6×6×6 k-mesh): 12 s on 4 vCPUs (Intel Xeon)."]}}